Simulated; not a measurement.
{"formula": "NbP2S6", "space_group": "P1", "property": "effective masses", "method": {"name": "r²SCAN+rVV10 without spin–orbit coupling or phonons, as the bare bands' conductivity masses, averaged over each edge's carriers at 300 K", "program": "The DFT code and BoltzTraP2 26.3.1", "known_error": "We have no test on magnets or on bands as narrow as its holes', whose masses depend strongly on the functional, and whose real carriers often hop as small polarons."}, "notes": ["A carrier's mass is the harmonic mean over directions.", "The distance to the next band is the least at one k-point, among the states within 0.1 eV of the edge.", "A density-of-states mass is that of one band with both spins which would hold as many carriers.", "The moments are held in their order, which a real crystal may have lost at 300 K. Another order, even of nearly the same energy, can halve or double a heavy mass.", "Coordinates of k are in the reciprocal axes of the conventional cell.", "The remaining notes are on the crystal's structure and ground state.", "Without a U, the gap in r²SCAN+rVV10 of a compound with moments on an open d shell can be several times too narrow.", "r²SCAN+rVV10 can choose the wrong magnetic order, or give one to a crystal that really has none."], "caution": "Some of these results are doubtful; see the notes after them.", "values": {"electron_mass_mₑ": 1.8, "electron_masses_by_direction_mₑ": {"at 12° from [101]": 1.2, "at 20° from [11−1]": 1.8, "at 19° from [1−1−1]": 3.7}, "electron_mass_within_layers_mₑ": 1.8, "electron_density_of_states_mass_mₑ": 2.4, "effective_density_of_conduction_states_at_300_K_per_cm3": 9.6e+19, "conduction_bottom_at": "near k = (0.58, 0.19, 0.18)", "distance_to_the_next_conduction_band_of_its_spin_eV": 0.08, "distance_to_the_conduction_bottom_of_the_other_spin_eV": 0.18, "hole_mass_mₑ": 4.9, "hole_masses_by_direction_mₑ": {"at 22° from [10−1]": 3.2, "at 10° from b": 5.4, "at 12° from [1−11]": 8.7}, "hole_mass_within_layers_mₑ": 4.8, "hole_density_of_states_mass_mₑ": 6.6, "effective_density_of_valence_states_at_300_K_per_cm3": 4.3e+20, "valence_top_at": "near k = (0.16, 0.24, 0.51)", "distance_to_the_next_valence_band_of_its_spin_eV": 0.94, "distance_to_the_valence_top_of_the_other_spin_eV": 0.95}, "structure": {"cell": {"a": 5.988, "b": 6.06, "c": 7.207, "alpha": 65.69, "beta": 65.79, "gamma": 60.43}, "sites": [["Nb", "1a", 0, 0, 0], ["P", "1a", 0.6274, 0.5848, 0.1709], ["P", "1a", 0.7315, 0.6981, 0.8272], ["S", "1a", 0.0767, 0.3885, 0.7439], ["S", "1a", 0.2592, 0.868, 0.252], ["S", "1a", 0.4226, 0.7434, 0.7506], ["S", "1a", 0.6164, 0.2216, 0.2549], ["S", "1a", 0.7933, 0.033, 0.7456], ["S", "1a", 0.9172, 0.5774, 0.2479]], "relaxed_in": "r²SCAN+rVV10", "starting_structure": "a calculated one from the Alexandria database"}, "ground_state": {"method": "r²SCAN+rVV10", "program": "dft", "energy_above_hull_meV_per_atom": 39, "magnetic_order": "ferromagnetic", "kind_of_order_is_decided_in_this_method": false}, "notes_on_the_results": {"notes": ["HSE06 puts the valence top near k = (0.62, 0.22, 0.18), so the holes' masses may differ from these.", "The gap of these bands, 0.49 eV, is well under HSE06's, 1.31, but HSE06 can overstate the gaps of such compounds, so either may be the nearer.", "The real crystal may be a metal, without these band edges.", "The remaining notes are on the crystal's structure and ground state.", "The crystal's relaxation began in space group R3 with 9 atoms in the primitive cell, and didn't keep that symmetry.", "The magnetic order is undecided, since the lowest states are too close to rank with confidence."]}, "run_times": {"this_property": ["r²SCAN+rVV10 single point with band energies, 6 runs (9 atoms, 210 k-points, spin-polarised): from 14 s (bands at 2 k-points) to 30 s (bands at 320 k-points) on 16 vCPUs (AMD EPYC), summing to 2.4 min.", "BoltzTraP2, band interpolation and Boltzmann transport (9 atoms, 5 bands, 662 irreducible k-points): 15 s on 4 vCPUs (AMD EPYC).", "Together these used 39 vCPU-minutes."]}}